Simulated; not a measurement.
{"formula": "Ti3C2N", "space_group": "Immm", "property": "vacancy", "of": {"defect": "N vacancy", "charge": 0}, "method": {"name": "r²SCAN supercell, relaxed in a fixed cell", "program": "dft", "known_error": "In 25 pure metals the vacancy's energy was 0.3 eV from the measured one on average and up to 1.1 eV off; no alloy or metallic compound was checked, and of magnetic compounds only two oxides, whose O vacancies were 0.3 and 0.9 eV too high."}, "notes": ["It is in a supercell of 96 atoms that repeats every 10.5 Å.", "In the compound the chemical potential of N is at most its element's, and wherever it is lower, the vacancy costs less by as much."], "values": {"formation_energy_with_its_atom_put_in_its_element_eV": 2.87, "the_same_with_no_atom_moved_eV": 3.56, "element_as": "N₂ molecules", "change_of_net_moment_muB": 0.0}, "structure": {"cell": {"a": 3.035, "b": 4.291, "c": 9.117}, "sites": [["Ti", "2a", 0, 0, 0], ["Ti", "4i", 0, 0, 0.3326], ["C", "4j", 0.5, 0, 0.1672], ["N", "2d", 0.5, 0, 0.5]], "relaxed_in": "r²SCAN", "starting_structure": "a calculated one from the Alexandria database"}, "ground_state": {"method": "r²SCAN", "program": "dft", "energy_above_hull_meV_per_atom": 0, "magnetic_order": "none"}, "notes_on_the_results": {"notes": ["Relaxing moves the nearest atoms: 6 Ti by 0.11 Å outwards on average.", "A learned potential (PET-OMat) gave DFT its first guess, and found no other low minimum by pushing the atoms around this vacancy."]}, "run_times": {"this_property": ["The learned potential PET-OMat, relaxations of a supercell with a vacancy (95 atoms, 1 defect position): 26 s on 16 vCPUs (AMD EPYC).", "r²SCAN relaxation in a fixed cell, 2 runs (3×3×3 k-mesh, 4 steps): 43 s (95 atoms) and 56 s (96 atoms) on 16 vCPUs (Intel Xeon).", "r²SCAN single point, 5 runs: from 31 s (95 atoms, 3×3×3 k-mesh) to 2.4 min (95 atoms, 192 k-points) on 16 vCPUs (Intel Xeon), summing to 6.0 min.", "r²SCAN single point (6 atoms, 432 k-points): 7 s on 4 vCPUs (Intel Xeon).", "Together these used 2.2 vCPU-hours.", "Its runs, timed or not, include those on the perfect crystal, but not any shared ones behind its element's energy."]}}